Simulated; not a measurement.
{"formula": "LaMnAuGe2", "space_group": "I-4m2", "property": "electric field gradients and quadrupole couplings", "method": {"name": "r²SCAN", "program": "dft", "known_error": "These runs use the DFT code's usual PAW data, as the ground state did."}, "notes": ["The gradients are for atoms at rest. Vzz is the tensor's principal value of largest size. A coupling is the size of eQVzz/h, for the isotope's tabulated quadrupole moment Q (Stone, IAEA, INDC(NDS)-0833, 2021).", "Spin–orbit coupling is left out, which can move the gradients at and beside Au. In our tests it moved some heavy elements' by next to nothing, and Bi's in Bi₂Se₃ by over half.", "The gradients are those of the magnetic state, whose order, uneven filling of the orbitals or slight distortion can give a site a gradient or an asymmetry that the structure's symmetry forbids. Where it makes a site's atoms differ, the largest is given. An NQR line leaves out the hyperfine field of that order, which would split it.", "The remaining notes are on the crystal's structure and ground state.", "r²SCAN can give a metal moments that are too large, or that the real one lacks, and can choose the wrong order."], "caution": "Some of these results are doubtful; see the notes after them.", "values": {"sites": {"La": {"Vzz_1e21_V_per_m2": 1.54, "asymmetry": 0.0, "isotope": "139La", "quadrupole_coupling_size_MHz": 7.66, "highest_NQR_line_MHz": 1.64}, "Mn": {"Vzz_1e21_V_per_m2": -2.16, "asymmetry": 0.0, "isotope": "55Mn", "quadrupole_coupling_size_MHz": 17.2, "highest_NQR_line_MHz": 5.16}, "Au": {"Vzz_1e21_V_per_m2": 0.23, "asymmetry": 0.0, "Vzz_axis": "along c", "isotope": "197Au", "quadrupole_coupling_size_MHz": 3.1, "highest_NQR_line_MHz": 1.55}, "Ge": {"Vzz_1e21_V_per_m2": -9.59, "asymmetry": 0.77, "isotope": "73Ge", "quadrupole_coupling_size_MHz": 45.4, "highest_NQR_line_MHz": 7.2}}}, "structure": {"cell": {"a": 4.323, "c": 10.867}, "sites": [["La", "2a", 0, 0, 0], ["Mn", "2c", 0, 0.5, 0.25], ["Au", "2d", 0, 0.5, 0.75], ["Ge", "4e", 0, 0, 0.384]], "relaxed_in": "r²SCAN", "starting_structure": "a calculated one from the Open Quantum Materials Database"}, "ground_state": {"method": "r²SCAN", "program": "dft", "energy_above_hull_meV_per_atom": 0, "magnetic_order": "ferromagnetic"}, "notes_on_the_results": {"notes": ["By Löwdin's projections in the DFT code, Au's d orbitals hold 9.58 electrons, and dxy + dx²−y² − (dxz + dyz)/2 − dz² is +0.01, with z along the axis of Vzz. These counts move charge from anions to cations, so they compare only between sites with like neighbours, and to about 0.03 electron. A positive imbalance makes Vzz more positive, but uneven p orbitals, which aren't counted, often outweigh it.", "The gradient at Au is less sure than the known error says. Those of linear gold(I) were 11 to 38% too small, and those of square-planar gold(III) up to 1.9 mm/s off, most of all where the measured one is near zero.", "At La, Mn and Ge, a coarser mesh of k-points may change the gradient by up to a quarter, or by 0.04 × 10²¹ V/m² where it is small."]}, "run_times": {"this_property": ["r²SCAN single point with electric field gradients (5 atoms, 4,000 k-points, spin-polarised): 3.4 min on 4 vCPUs (Intel Xeon).", "r²SCAN single point with electric field gradients on a coarser k-mesh as a check (5 atoms, 1,944 k-points, spin-polarised): 3.1 min on 4 vCPUs (Intel Xeon).", "r²SCAN single point (5 atoms, 864 k-points, spin-polarised): 78 s on 4 vCPUs (AMD EPYC).", "Together these used 31 vCPU-minutes."]}}